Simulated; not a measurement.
{"formula": "CuSbSe2", "space_group": "Cm", "property": "one free layer's structure and bands, and the energy to peel it off the crystal", "method": {"name": "r²SCAN+rVV10", "program": "dft", "known_error": "In our tests its exfoliation energies lay within the wide scatter of measurements for three crystals and 35% under the one measurement for a fourth, the gaps of 11 monolayers were on average a fifth narrower than tunnelling spectra give on a substrate (which itself narrows them), and the ionisation energies of three dichalcogenides were within 0.15 eV of the usual values on a substrate, so that with the narrow gaps their affinities came out 0.4 to 0.6 eV too large, while wide-gap BN's ionisation energy was 1.5 eV too small."}, "notes": ["X lies along the layer's a, and Y along its b.", "The layer is polar, so its ionisation energies and affinities are for its lower face and then its upper one, by the heights in its structure.", "The layer's values leave out spin–orbit coupling, which can narrow a gap by several tenths of an eV, and move its edges, where they have Sb states.", "The shortest contact between the crystal's layers is Se–Se.", "The layer was relaxed with about 14 Å of vacuum between its images, keeping its symmetry, and wasn't tested for distortions or unstable vibrations. Its cell is converged to about 0.3% by its stress, with any steps made between relaxations in fixed cells.", "The space group and the ground state are the bulk crystal's, as are the sizes of the errors in the later notes, though their warnings about the method hold for the layer too.", "The remaining notes are on the crystal's structure and ground state.", "r²SCAN+rVV10 puts Cu's and Ag's filled d levels too high, so such a compound's gap is typically 0.6 to 1.1 eV too narrow, and can close."], "caution": "Some of these results are doubtful; see the notes after them.", "values": {"exfoliation_energy_meV_per_Å2": 19.0, "exfoliation_energy_meV_per_atom": 88, "layer_band_gap_eV": 0.06, "layer_gap_is_direct": false, "layer_least_direct_gap_eV": 0.68, "layer_valence_top_at": "Γ", "layer_conduction_bottom_at": "X", "layer_ionisation_energy_eV": [4.64, 5.23], "layer_electron_affinity_eV": [4.57, 5.17], "layer_step_in_vacuum_level_eV": 0.59, "layer_magnetic_order": "none", "layer_thickness_between_outermost_nuclei_Å": 2.82, "layer_strain_when_freed_percent": {"least": -4.0, "greatest": 1.2}, "layer_spacing_in_the_crystal_Å": 5.68, "shortest_contact_between_layers_Å": 3.67}, "structure": {"free_layer": {"layer_group_in_its_standard_setting": "pm11", "cell": {"a": 3.936, "b": 4.581, "gamma": 90.0}, "columns": ["element", "x", "y", "height_Å"], "atoms": [["Cu", 0.0, 0.1095, 0.545], ["Sb", 0.5, 0.7987, -1.094], ["Se", 0.0, 0.3961, -1.409], ["Se", 0.5, 0.8791, 1.409]], "relaxed_in": "r²SCAN+rVV10"}, "bulk_crystal": {"cell": {"a": 11.366, "b": 3.888, "c": 4.77, "beta": 92.75}, "sites": [["Cu", "2a", 0, 0, 0], ["Sb", "2a", 0.3499, 0, 0.6521], ["Se", "2a", 0.5712, 0, 0.7744], ["Se", "2a", 0.8318, 0, 0.2611]], "relaxed_in": "r²SCAN+rVV10", "starting_structure": "a calculated one from the Alexandria database"}}, "ground_state": {"method": "r²SCAN+rVV10", "program": "dft", "energy_above_hull_meV_per_atom": 115, "magnetic_order": "none"}, "notes_on_the_results": {"notes": ["Where the edges lie is less sure than the gap, since other valleys may come close.", "The layer's gap in HSE06 isn't given, since that is set up only for a layer with a gap of its own whose two faces' vacuum levels differ by under 0.5 eV.", "In the DFT code's r²SCAN+rVV10, with no dipole correction, the layer's gap is 0.07 eV with spin–orbit coupling and 0.07 eV without. Without the dipole correction, the field of the layer's images can move both these results, so neither can be set against the 0.06 eV that it has with that correction.", "The gap with spin–orbit coupling isn't given as a value, since its run lacks a dipole correction.", "The remaining notes are on the crystal's structure and ground state.", "The crystal lies 115 meV per atom above another structure of this formula, one from the Materials Project in space group Pnma."]}, "run_times": {"this_property": ["r²SCAN+rVV10 single point, 8 runs (4 atoms): from 11 s (168 k-points, spin-polarised, cell with vacuum) to 67 s (2,016 k-points) on 16 vCPUs, summing to 3.2 min.", "r²SCAN+rVV10 single point, 3 runs (4 atoms, cell with vacuum): from 28 s (84 k-points) to 47 s (168 k-points) on 4 vCPUs (Intel Xeon), summing to 1.7 min.", "r²SCAN+rVV10 relaxation in a fixed cell, 5 runs (4 atoms, 168 k-points, cell with vacuum): from 9 s to 12 s (both of those: 5 steps) on 16 vCPUs (AMD EPYC), summing to 56 s.", "r²SCAN+rVV10 single point with band energies, 2 runs (4 atoms, bands at 213 k-points, cell with vacuum): 9 s (168 k-points) and 22 s (160 k-points) on 16 vCPUs.", "r²SCAN+rVV10 single point with band energies, 4 runs (4 atoms, cell with vacuum): from 22 s (160 k-points, bands at 30 k-points) to 46 s (168 k-points, bands at 30 k-points) on 4 vCPUs, summing to 2.0 min.", "r²SCAN+rVV10+SOC single point with band energies (4 atoms, 84 k-points, bands at 14 k-points, cell with vacuum): 12 s on 16 vCPUs (AMD EPYC).", "Together these used 92 vCPU-minutes."]}}